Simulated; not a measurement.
{"formula": "HfCoSb", "space_group": "F-43m", "property": "the elastic constants, and the bulk, shear and Young's moduli, in HSE06", "method": {"name": "small strains in HSE06, starting from the crystal as relaxed in HSE06", "program": "dft", "run_in": "HSE06", "as_run": ["The DFT code strained the relaxed crystal in HSE06. Its stresses are corrected for a coarse k-mesh by runs of r²SCAN."], "in_general": "The crystal is relaxed in HSE06, with D3 dispersion if its ground state is in HSE06+D3 or has layers, chains or molecules, and strained slightly along each independent direction, in its magnetic order. Each cell's atoms are relaxed on a coarse k-mesh, and r²SCAN's change of stress on a fine one corrects for that, except in magnetic, correlated or nearly gapless insulators. The moduli are Hill's means at 0 K. The DFT code relaxes the crystal and each strained cell's atoms, and gives the stresses. Our own scripts combine them and fit the constants."}, "notes": ["The DFT code strained the relaxed crystal in HSE06. Its stresses are corrected for a coarse k-mesh by runs of r²SCAN."], "structure": {"cell": {"a": 6.008}, "sites": [["Hf", "4a", 0, 0, 0], ["Co", "4c", 0.25, 0.25, 0.25], ["Sb", "4b", 0.5, 0.5, 0.5]], "relaxed_in": "HSE06", "starting_structure": "a calculated one from the Open Quantum Materials Database"}, "values": {"bulk_modulus_in_HSE06_in_GPa": 158, "shear_modulus_in_HSE06_in_GPa": 95, "Young's_modulus_in_HSE06_in_GPa": 237}, "notes_on_the_results": {"notes": ["Elastic constants in GPa (atoms relaxed under strains of about 1%): C₁₁ = 310, C₁₂ = 81.4, C₄₄ = 83.6.", "A polycrystal, by Hill's mean: bulk modulus 158 GPa, shear modulus 94.8 GPa, Young's modulus 237 GPa, Poisson's ratio 0.25.", "Held at HSE06's lattice and not its own, and with its atoms relaxed, r²SCAN gives a bulk modulus of 160 GPa and a shear modulus of 94.1 GPa."]}, "run_times": {"this_calculation": ["r²SCAN relaxation in a fixed cell for the elastic constants, 3 runs (3 atoms, 7×7×7 k-mesh): from 4 s (1 step) to 9 s (4 steps) on 4 vCPUs (AMD EPYC), summing to 21 s.", "HSE06 relaxation in a fixed cell for the elastic constants, 2 runs (3 atoms, 5×5×5 k-mesh, 2 steps): 7 to 16 s each on 16 vCPUs (Intel Xeon).", "r²SCAN single point for the elastic constants, 4 runs (3 atoms): from 4 s (5×5×5 k-mesh) to 6 s (7×7×7 k-mesh) on 4 vCPUs (AMD EPYC), summing to 21 s.", "Together these used 8.9 vCPU-minutes."]}}